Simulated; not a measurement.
{"property": "migration barrier of a dopant or an impurity", "host": "La2O3", "host_structure": "hexagonal", "guest": "Na", "defect": "interstitial Na", "charge": 1, "unpaired_electrons": 0, "choice_of_charge": "Only this charge was tried. It needn't be the stable one at a given Fermi level.", "definition": "The highest point of the lowest path that was found on which the guest can travel without end in at least one direction, counted from the defect's lowest form (a form is a relaxed local minimum), at a fixed charge and spin. As for diffusion in equilibrium, the path needn't pass through that form, though a guest that starts there has to get out of it first. The guest may take a host atom's site while that atom stays beside it (within 3.3 Å for the lowest form, unless the path has a lower one, and about 4.7 Å on the way, or 0.3 Å more in the larger cell). It leaves out the energy to form the defect, and any trapping at others.", "method": "Plane-wave PAW DFT in our DFT code, on the host's r²SCAN lattice, with the supercell fixed and all atoms free. Forms were relaxed from many starts and joined by climbing-image elastic bands, in r²SCAN at 420 eV, in 90 sites with one mean-value k-point. The search then went on from its low forms and hops in 240 sites with the Γ point. In all it took 65 relaxations and 30 bands in r²SCAN. r²SCAN's barrier is from single points on the deciding structures, at 520 eV with one mean-value k-point. HSE06's adds to each of those the change from r²SCAN to HSE06 in the 90-site cell, where both relaxed the forms and the bands. HSE06 had no search of its own. The barrier has no spin polarisation. Single points at 420 eV, with the searches' k-points, then tested the lowest form and the highest saddle against r²SCAN's triplet and, if that lay under 2.5 eV above, against a start with opposite spins. Warnings about magnetism can come from those. A charged cell has a uniform background, and no correction, which would nearly cancel in a barrier. There is no zero-point, thermal, spin–orbit or added dispersion term.", "known_errors": "Against measured barriers of interstitials, r²SCAN missed 13 in covalent semiconductors, mostly silicon, by 0.11 eV on average (at worst 0.75 too low); 5 of H, Li and He in TiO₂, SnO₂ and In₂O₃ by 0.42 eV on average (at worst 1.15 too low); and 10 loosely measured ones, most in nitrides, by 0.43 eV on average (at worst 1.15 too low). HSE06 did about as well. None was of a halogen or in HfO₂, ZrO₂ or Al₂O₃, and a measured barrier can include trapping or be along a harder direction. The search can miss a lower form or path. A second one, with other random starts and twice the effort, moved 3 of 97 barriers by over 0.1 eV. VASP, on the same structures, came within 0.02 eV of 18 r²SCAN barriers of closed-shell defects in hosts with a gap, on average, and 0.11 at worst.", "migration_barrier_eV": {"r2SCAN": 1.58, "HSE06": 1.45}, "r2SCAN_barrier_is_for_travel": "within the (0 0 1) plane", "directions": {"about": "These are r²SCAN's as relaxed, and those by extent count from form A. Directions and planes are in the conventional cell, and stand for their equivalents, which together may span more dimensions than one path does. All but the lowest had a lighter search, and so are upper bounds.", "r2SCAN_barriers_by_extent_of_travel_eV": {"within the (0 0 1) plane": 1.58, "in all three dimensions": 2.82}}, "path": {"about": "Structures and energies here are r²SCAN's as relaxed, before the final single points, and energies count from form A. A letter stands for all of a form's copies by symmetry, and a hop may be taken either way. Up to five of the lowest forms are listed, with those on the path. Other atoms than those named may lie well off their sites.", "forms": {"A": {"r2SCAN_energy_eV": 0.0, "is": "Na between the sites. Nearest to the guest are 6 O at 2.39 Å and at least 6 La at 2.89 Å."}, "B": {"r2SCAN_energy_eV": 1.51, "is": "Na 0.8 Å from a site of O, with a displaced O atom 2.0 Å from it. Nearest to the guest are 4 O at 2.02 to 2.21 Å and 1 La at 2.51 Å."}, "C": {"r2SCAN_energy_eV": 2.03, "is": "Na between the sites. Nearest to the guest are 4 O at 2.21 to 2.32 Å and 2 La at 2.51 Å."}}, "hops": [{"hop": 1, "between": ["A", "B"], "largest_moves": "Na by 2.3 Å and O by 1.2 Å", "r2SCAN_energies_along_it_eV": [0.0, 0.12, 0.3, 0.76, 1.36, 1.58, 1.51], "is_the_highest": true}], "a_sequence_of_hops_that_repeats": [1, 1], "at_the_highest_saddle": "Nearest to the guest are 3 O at 2.04 to 2.13 Å."}, "r2SCAN_as_relaxed_by_sites_in_the_supercell_eV": {"90": 1.61, "240": 1.57, "90, for the larger cell's form and saddle": 1.61}, "structures": {"about": "The cells are the host's r²SCAN ones. The atoms are those within 4.5 Å of the guest, in Å from it, as r²SCAN relaxed them. The saddle needn't lie beside the lowest form.", "space_group": "P-3m1 (164)", "conventional_cell_ang": [[3.936, 0.0, 0.0], [-1.968, 3.408, 0.0], [0.0, 0.0, 6.124]], "supercell_ang": [[15.743, 0.0, 0.0], [-7.872, 13.634, 0.0], [0.0, 0.0, 18.372]], "lowest_form": ["Na 0.00 0.00 0.00", "O -1.92 -1.11 0.90", "O 0.00 2.21 0.90", "O -1.92 1.11 -0.91", "O 1.92 -1.11 0.90", "O 0.00 -2.21 -0.91", "O 1.92 1.11 -0.91", "La -2.06 1.19 1.64", "La 0.00 -2.38 1.64", "La 2.06 1.19 1.64", "La -2.06 -1.19 -1.64", "La 0.00 2.38 -1.64", "La 2.06 -1.19 -1.64", "O 0.00 0.00 3.11", "O 0.00 0.00 -3.11"], "highest_saddle": ["Na 0.00 0.00 0.00", "O 0.44 0.25 -1.97", "O 0.49 -1.80 1.02", "O -1.31 1.33 1.02", "La 0.55 0.32 2.48", "O 2.11 1.22 0.88", "La 0.54 -2.20 -1.74", "La -1.64 1.57 -1.74", "La 2.48 1.43 -1.58", "O -1.41 -3.11 -0.83", "O -3.40 0.33 -0.83", "O -1.54 -0.89 3.22", "La -1.44 -3.08 1.62", "La -3.39 0.29 1.62", "O -1.82 -1.05 -3.14", "O 2.41 -3.16 -0.81", "O -1.53 3.67 -0.81", "O -3.42 -1.98 0.97", "O 2.54 -0.85 3.20", "O 0.53 2.63 3.20", "La 2.41 -3.09 1.62", "La -1.48 3.63 1.62", "O 2.73 -1.08 -3.07", "O 0.42 2.90 -3.07", "La -3.45 -1.99 -1.49", "O 4.37 0.30 -0.80", "O 2.44 3.64 -0.80", "La 0.44 0.26 -4.44"]}, "warnings_in_any_run_including_those_set_aside": {"cutoff_below_recommended": "The cutoff of 420 eV is below the recommended 500 eV.", "neb_end_point": "The last end point is at least 1.535 eV higher than another geometry on the same side of the energy maximum, so the barrier from this end point is underestimated.", "lost_moment": "An atom or the cell lost its initial magnetic moment."}, "run_times": ["a first look at one charge, with several r²SCAN relaxations side by side, in our DFT code (91 atoms): 351 s on 16 vCPUs (AMD EPYC).", "a stretch of the search, which is many r²SCAN relaxations and elastic bands, in our DFT code, 3 runs (91 to 241 atoms): 201 to 6,670 s each on 16 vCPUs (AMD EPYC).", "r²SCAN single point, in our DFT code, 2 runs (91 atoms): 36 to 44 s each on 16 vCPUs (AMD EPYC).", "r²SCAN single point, at the higher cutoff and on the finer mesh, in our DFT code, 2 runs (241 atoms): 144 to 175 s each on 16 vCPUs (AMD EPYC).", "relaxations in r²SCAN and then in HSE06, in our DFT code (91 atoms): 119 s on 16 vCPUs (AMD EPYC).", "elastic bands in r²SCAN and then in HSE06, with their ends' relaxations, in our DFT code (91 atoms): 587 s on 16 vCPUs (AMD EPYC).", "HSE06 single point, in our DFT code (91 atoms): 89 s on 16 vCPUs (AMD EPYC).", "r²SCAN single points that test a closed shell against spin-polarised states, in our DFT code, 3 runs (91 to 241 atoms): 93 to 411 s each on 16 vCPUs (AMD EPYC)."]}